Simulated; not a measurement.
{"formula": "InP", "space_group": "F-43m", "property": "a dopant's or impurity's charge states, levels and formation energy", "of": {"defect": "interstitial Ag"}, "series": ["Guests between the atoms in InP (F-43m)", "Ag between the atoms in different crystals"], "results": {"r²SCAN+rVV10": {"method": {"name": "r²SCAN+rVV10 supercell at one k-point, searched from several starting structures in PBEsol, corrected for its size, and set against HSE06's band edges, with the energies of the states that are stable or nearly so from a larger supercell of 128 atoms at four k-points", "program": "VASP 6.6.1 for the supercells and the alignment of the band edges, and our DFT code for the host's permittivities, gap in HSE06 and competing phases, with our own scripts for the search, the relaxations and the size correction", "known_error": "As it's run here, against 10 measured levels of interstitials (all in Si or Ge), this method was 0.08 eV off on average, or 7% of the gap (18% at worst), where guessing mid-gap is 27% off. Any that it didn't find in the gap (2) count as at its edge. That passed our mark. As it's run here, against 33 measured levels of 4d and 5d metals on a site (21 in Si or Ge), this method was 0.18 eV off on average, or 14% of the gap (35% at worst), and mostly too high, where guessing mid-gap is 26% off. Any that it didn't find in the gap (5) count as at its edge. That passed our mark. The tests of the method as it's run here weren't blind: the calculation, and our rules for which values count, were refined after results on those cases had been seen, though nothing was fitted to them. Formation energies were checked only for 8 interstitial 3d metals in Si, and were 0.43 eV (16%) from measured ones on average, and mostly too low.", "formation_energies": "They are VASP's, all lowered by 0.03 eV, which is our DFT code's difference from it on single points at a charge of +1, each with its own elements. That is because VASP's PAW files here are lighter."}, "values": {"host_band_gap_in_HSE06_eV": 1.42, "stable_charges": [1, 0], "transition_levels": [{"charges": "+1/0", "rests_on": "a hydrogen-like model with r²SCAN's band mass", "above_valence_band_eV": 1.41, "below_conduction_band_eV": 0.01, "kind": "shallow donor"}], "formation_energy_with_fermi_level_at_valence_band_top_eV": {"+1": 0.57, "0": 1.98}, "formation_energy_with_fermi_level_in_mid_gap_eV": 1.28, "growth_for_these_energies": {"favours_the_defect": "most", "chemical_potentials_from_elements_at_0_K_eV": {"Ag": 0.0}, "in_equilibrium_with": ["elemental Ag"]}}, "bader_charges": {"method": "Bader's partition of r²SCAN+rVV10's density in our DFT code, on VASP's structures and spins, in units of e. They are usually much smaller than formal charges.", "by_the_cell's_charge": {"+1": {"guest": 0.16, "nearest_neighbours": [{"element": "In", "count": 6, "mean_charge": 0.97, "in_the_perfect_crystal": 0.97}, {"element": "P", "count": 4, "mean_charge": -0.97, "in_the_perfect_crystal": -0.97}]}}}, "second_code": {"method": "Our DFT code repeated the stable states in r²SCAN+rVV10 as single points on VASP's structures and spins, with its own PAW files and its own energies of the elements. It then searched each for a lower electronic state, with the spin free and the atoms held. The structures, the band edges, any change in a larger supercell and any hydrogen-like estimate are taken from the first calculation, so those aren't checked.", "formation_energy_from_the_elements_in_mid_gap": {"VASP_eV": 1.31, "dft_eV": 1.28, "difference_as_percent": -2.1}, "search_by_charge": {"+1": "It found no state more than 0.05 eV lower."}}}, "HSE06": {"method": {"name": "HSE06 supercell at one k-point, with the atoms relaxed from where r²SCAN+rVV10 left them after a search in PBEsol, and corrected for its size, with r²SCAN+rVV10's changes of energy in a larger supercell of 128 atoms at four k-points", "program": "Our DFT code, after the semilocal runs in VASP 6.6.1, with our own scripts for the search, the relaxations and the size correction", "known_error": "As it's run here, against 9 measured levels of interstitials (all in Si or Ge), this method was 0.13 eV off on average, or 12% of the gap (28% at worst), where guessing mid-gap is 26% off. Any that it didn't find in the gap (2) count as at its edge. That missed our pass mark, since it lacked over a fifth of the levels. It gave no value for 1 more. As it's run here, against 33 measured levels of 4d and 5d metals on a site (21 in Si or Ge), this method was 0.12 eV off on average, or 10% of the gap (32% at worst), and mostly too high, where guessing mid-gap is 26% off. Any that it didn't find in the gap (6) count as at its edge. That passed our mark. The tests of the method as it's run here weren't blind: the calculation, and our rules for which values count, were refined after results on those cases had been seen, though nothing was fitted to them."}, "values": {"host_band_gap_eV": 1.42, "stable_charges": [1, 0], "transition_levels": [{"charges": "+1/0", "rests_on": "a hydrogen-like model with r²SCAN's band mass", "above_valence_band_eV": 1.42, "below_conduction_band_eV": 0.0, "kind": "shallow donor"}]}}, "DD-RSH-CAM": {"method": {"name": "DD-RSH-CAM supercell at one k-point, with the atoms relaxed from where r²SCAN+rVV10 left them after a search in PBEsol, and corrected for its size, with r²SCAN+rVV10's changes of energy in a larger supercell of 128 atoms at four k-points", "program": "Our DFT code, after the semilocal runs in VASP 6.6.1, with our own scripts for the search, the relaxations and the size correction", "known_error": "As it's run here, against 9 measured levels of interstitials (all in Si or Ge), this method was 0.23 eV off on average, or 20% of the gap (54% at worst), and mostly too high, where guessing mid-gap is 26% off. Any that it didn't find in the gap (2) count as at its edge. That missed our pass mark, since it lacked over a fifth of the levels. It gave no value for 1 more. As it's run here, against 31 measured levels of 4d and 5d metals on a site (21 in Si or Ge), this method was 0.17 eV off on average, or 13% of the gap (32% at worst), and mostly too high, where guessing mid-gap is 25% off. Any that it didn't find in the gap (6) count as at its edge. That passed our mark. It gave no value for 2 more. The tests of the method as it's run here weren't blind: the calculation, and our rules for which values count, were refined after results on those cases had been seen, though nothing was fitted to them."}, "values": {"host_band_gap_eV": 1.45, "stable_charges": [1, 0], "transition_levels": [{"charges": "+1/0", "rests_on": "a hydrogen-like model with r²SCAN's band mass", "above_valence_band_eV": 1.45, "below_conduction_band_eV": 0.0, "kind": "shallow donor"}]}}}, "agreement": "The functionals r²SCAN+rVV10, HSE06 and DD-RSH-CAM agree that this defect can turn positive (a donor level), and that it is stable at a charge of +1 and 0. A level counts here however deep it is, and needn't dope the crystal. The one level that can be compared is (+1/0): r²SCAN+rVV10, HSE06 and DD-RSH-CAM make it shallow by the same hydrogen-like model, and differ by 1% of the gap. These results aren't independent: the hybrids start from r²SCAN+rVV10's structures and spins, or from each other's, and try no other charge, and r²SCAN+rVV10 takes HSE06's band edges.", "formation_energy_from_the_elements_in_mid_gap": {"about": "The guest comes from its element at 0 K, and any atom that it replaces returns to its own, so no compound limits their chemical potentials. The Fermi level is in the middle of HSE06's gap, and each method has its own lowest charge there. The elements have r²SCAN's structures and magnetic orders in each method, but for weak moments and moves worth under 0.05 eV, and any change that r²SCAN found in a larger supercell is added in each. Unless it's noted otherwise, the r²SCAN and rev-vdW-DF2 values are VASP's, shifted by our DFT code's difference from it on single points in r²SCAN. The HSE06 value comes from the same code and supercells as its levels, with no dispersion forces. The rev-vdW-DF2 value comes from single points in VASP on r²SCAN's structures and spins, at each charge within 0.5 eV of the lowest in r²SCAN. HSE06's and rev-vdW-DF2's formation energies haven't been checked against measurements.", "r²SCAN+rVV10": {"program": "VASP, shifted towards our DFT code", "charge": 1, "energy_eV": 1.28}, "HSE06": {"program": "our DFT code", "charge": 1, "energy_eV": 1.24, "by_charge_with_fermi_level_at_valence_band_top_eV": {"+1": 0.53}}, "rev-vdW-DF2": {"program": "VASP, shifted towards our DFT code", "charge": 1, "energy_eV": 1.33}, "agreement": {"on_the_sign": "they agree", "spread_eV": 0.09, "spread_as_percent_of_the_mean_size": 7}}, "explaining_quantities": {"about": "These are for the first supercell, and the charges that came out stable, except those whose energy is only an estimate. Each functional relaxes from the last one's structure, and stops once it's predicted to gain under 8 meV more (16 in r²SCAN, after its first step), so distances may be a few hundredths of an Å off its own minimum, or still the last one's. One k-point can split bonds that should be equal, by as much as 6% for a soft centre in a narrow gap, and so a splitting of that size doesn't show a real distortion. A guest's move off its site may be false too. Orbitals are Kohn–Sham ones at the supercell's one k-point, which misses the band edges, and count from that functional's own valence-band top with no correction for the cell's charge, so they aren't transition levels. The nearest atoms needn't all be bonded.", "host_band_edges_on_r²SCAN+rVV10's_structure_with_the_mean_potentials_aligned": {"r²SCAN+rVV10": {"valence_band_top_eV": 0.0, "conduction_band_bottom_eV": 1.06}, "HSE06": {"valence_band_top_eV": -0.24, "conduction_band_bottom_eV": 1.18}}, "host_static_permittivity_in_r²SCAN_principal_values": [12.5, 12.5, 12.5], "r²SCAN+rVV10": {"moments_and_shares": "within VASP's atomic spheres", "by_charge": {"+1": {"no_atom_moved_in_this_functional": true, "nearest_atoms_Å": {"P": [2.57, 2.58, 2.61, 2.61], "In": [2.96, 3.02, 3.02, 3.03, 3.03, 3.09]}, "largest_move_of_a_host_atom_Å": 0.09, "the_cell's_moment_μB": 0, "highest_filled_orbital": {"eV": -0.08, "percent_on_the_guest": 2}, "lowest_empty_orbital": {"eV": 1.9, "percent_on_the_guest": 17}}}}, "HSE06": {"moments_and_shares": "Hirshfeld's and Voronoi's, in our DFT code", "by_charge": {"+1": {"nearest_atoms_Å": {"P": [2.58, 2.58, 2.62, 2.62], "In": [2.98, 3.03, 3.03, 3.03, 3.03, 3.09]}, "largest_move_of_a_host_atom_Å": 0.09, "the_cell's_moment_μB": 0, "highest_filled_orbital": {"eV": -0.13, "percent_on_the_guest": 1}, "lowest_empty_orbital": {"eV": 2.37, "percent_on_the_guest": 12}}}}, "DD-RSH-CAM": {"moments_and_shares": "Hirshfeld's and Voronoi's, in our DFT code", "by_charge": {"+1": {"nearest_atoms_Å": {"P": [2.59, 2.59, 2.62, 2.62], "In": [2.98, 3.03, 3.03, 3.03, 3.03, 3.09]}, "largest_move_of_a_host_atom_Å": 0.09, "the_cell's_moment_μB": 0, "highest_filled_orbital": {"eV": -0.14, "percent_on_the_guest": 1}, "lowest_empty_orbital": {"eV": 2.48, "percent_on_the_guest": 11}}}}}, "structure": {"host": {"relaxed_in": "r²SCAN+rVV10", "relaxed_by": "our DFT code", "cell": {"a": 5.886}, "sites": [["In", "4a", 0, 0, 0], ["P", "4c", 0.25, 0.25, 0.25]], "starting_structure": "a measured one from the Crystallography Open Database"}, "defect_in_r²SCAN+rVV10": {"supercell_vectors_Å": [[-8.829, 0.0, 8.829], [0.0, 8.829, 8.829], [-8.829, 8.829, 0.0]], "the_16_nearest_atoms_from_the_guest_by_charge_Å": {"+1": [["P", -1.51, -1.45, -1.5], ["P", 1.51, -1.44, 1.51], ["P", 1.49, 1.55, -1.48], ["P", -1.48, 1.55, 1.49], ["In", 0.0, -2.96, 0.01], ["In", -0.01, 0.07, -3.02], ["In", -3.02, 0.07, -0.01], ["In", 0.01, 0.07, 3.03], ["In", 3.03, 0.07, 0.01], ["In", 0.01, 3.09, 0.01], ["P", 1.48, -4.37, -1.49], ["P", -1.49, -4.37, 1.49], ["P", 1.48, -1.42, -4.42], ["P", -4.42, -1.42, 1.49], ["P", 4.43, -1.42, -1.47], ["P", -1.47, -1.42, 4.43]]}}}, "notes": {"on all the methods": ["Charges from +3 to −1 were calculated, in a supercell of 54 atoms whose images lie 12.5 Å apart. There, at one mean-value k-point, away from Γ, VASP relaxed 26 defect structures with PBEsol, and then, with r²SCAN+rVV10, the best at each charge that the defect held. A relaxation stops, often at its first step in the second functional, once it is predicted to gain under 4 meV more in the first or 8 meV in the second (16 after its first step), and that gain is counted. One that runs out of steps may have up to 50 meV left. The size correction (after Kumagai and Oba) uses a static permittivity of 12.5. Of the structures in PBEsol, 12 began from random places, at a charge of +1. Where PBEsol left other forms near the best there, the lowest few were relaxed in r²SCAN+rVV10 too. Last, one in PBEsol began from the best structure of a nearby charge. That stage found no clearly lower state that is counted.", "Only its likeliest places and some random ones were calculated, so a lower one may have been missed.", "A guest that takes a host atom's site, and leaves that atom between the others, can count as this defect too, but the search often misses such forms. The values aren't compared with those of the two as separate defects, which may cost less.", "Only the nearest neighbours are listed, so longer bonds may be left out.", "Every value leaves out spin–orbit coupling, which in r²SCAN+rVV10 narrows the host's gap by 0.03 eV (3%).", "The host was relaxed with its symmetry kept. On a coarser k-mesh that both codes took, VASP's gap with the supercell's PAW files differs from our DFT code's in HSE06 by −0.004 eV (−0.2%), and in DD-RSH-CAM by −0.016 eV (−1.1%).", "DD-RSH-CAM's share of exact exchange comes from the electronic permittivity in r²SCAN, and wasn't made self-consistent. Fitted to the screening in the random-phase approximation on r²SCAN's bands, its inverse range is 1.20 Å⁻¹.", "The search can still miss a lower structure. In 91 settled defects of a random sample, twelve further random starting structures at each charge that they held lowered the least energy at some Fermi level by over 0.1 eV in 11, in r²SCAN's first supercell. The median of those falls was 0.4 eV (17% of the gap), and the largest 1.9 eV. Counting unstable charges too, 27 of 424 states fell by over 0.1 eV. This record's values include no such further random structures.", "To scale any error here, 0.1 eV is 7.1% of this crystal's gap in HSE06. The tests and other runs of ours that the methods' notes cite mostly used earlier builds of the programs."], "on r²SCAN+rVV10": ["Aligned by the mean electrostatic potential, HSE06's valence-band top lies 0.24 eV below r²SCAN+rVV10's, and its conduction-band bottom 0.12 eV above r²SCAN+rVV10's, whose gap is 1.06 eV with the supercell's settings. Unless it is said below, a deep level stays put while those edges move, so its depth changes by that edge's shift.", "With r²SCAN+rVV10, VASP also relaxed the states that are stable or nearly so in a larger supercell, of 128 atoms whose images lie 16.6 Å apart, and corrected them likewise. That changed their energies by −0.01 eV at +1. In that cell they and the perfect crystal were last relaxed with four k-points in place of one, which by itself changed their energies by up to 0.01 eV. The results include those changes, while the structures are the first cell's. Any other charge takes the change of the nearest one that was repeated. Counting from the valence-band top, the first cell alone gave (+1/0) shallow, under 0.01 eV from the conduction-band bottom by a hydrogen-like model.", "The level (+1/0) is shallow: no deeper state of its electron was found by a search that began in PBEsol, and a hydrogen-like model with a calculated band mass of 0.097 free-electron masses binds it by under 0.01 eV.", "At a charge of +1, it has 4 P at 2.57 to 2.61 Å and 6 In at 2.96 to 3.09 Å.", "Where Ag has a partly filled d or f shell, its levels are less sure, since r²SCAN misplaces such a shell.", "With the Fermi level at the valence-band top, the formation energy is 5.61 eV at a charge of −1. By these runs that charge is never stable, and in a larger cell the defect may not keep it.", "The chemical potentials rest on energies at 0 K in r²SCAN+rVV10, by our DFT code, of the elements, the host and any competing phases, each relaxed within its symmetry and searched for lower magnetic states in small cells. Those phases were picked from lists of known and predicted crystals by earlier calculations and learned potentials' estimates, so one may have been missed. Unmeasured cells that seem to be only the host with a little of the guest weren't counted."], "on HSE06": ["Our DFT code then relaxed the perfect cell and three of the defect's structures in HSE06, on the same lattice but without dispersion forces. The perfect cell's atoms hardly moved. The valence-band top is the perfect cell's highest level, moved by HSE06's step from its k-point to the true top, and the gap of 1.4 eV is HSE06's by our DFT code.", "At each structure's end our DFT code searched for a lower electronic state, with the net spin free. The atoms were held in that search, so it can miss a state that is lower only once they have moved. For the states that count it found none more than 0.03 eV lower.", "With r²SCAN+rVV10, VASP also relaxed the states that are stable or nearly so in a larger supercell, of 128 atoms whose images lie 16.6 Å apart, and corrected them likewise. That changed their energies by −0.01 eV at +1. In that cell they and the perfect crystal were last relaxed with four k-points in place of one, which by itself changed their energies by up to 0.01 eV. HSE06 wasn't run in that cell, and its energies at those charges are given the same changes. Any other charge takes the change of the nearest one that was repeated.", "As the Fermi level rises through the gap, the defect's charge goes from +1 to 0. (+1/0) is shallow: no deeper state of its electron was found, and a hydrogen-like model with a calculated band mass of 0.097 free-electron masses binds it by under 0.01 eV. No negative state was found to be stable in the gap.", "Counting from the valence-band top, the study from r²SCAN+rVV10's energies, in the same gap, has (+1/0) shallow, under 0.01 eV from the conduction-band bottom by a hydrogen-like model.", "At a charge of +1, it has 4 P at 2.58 to 2.62 Å and 6 In at 2.98 to 3.09 Å.", "The defect's own relaxation in HSE06 gained 0.01 eV at +1, 0.01 eV at 0 and 0.29 eV at −1.", "Where Ag has a partly filled d or f shell, its levels are less sure, since its starting structures and spins come from semilocal functionals, and a hybrid too can misplace such a shell.", "A shallow level's depth isn't the hybrid's own, since the model takes the mass and permittivity that the study in r²SCAN used."], "on DD-RSH-CAM": ["Our DFT code then relaxed the perfect cell and three of the defect's structures in DD-RSH-CAM, on the same lattice but without dispersion forces. The perfect cell's atoms hardly moved. The valence-band top is the perfect cell's highest level, moved by DD-RSH-CAM's step from its k-point to the true top, and the gap of 1.5 eV is DD-RSH-CAM's by our DFT code. DD-RSH-CAM's share of exact exchange falls from 100% at short range to 10% at long range, which is the inverse of the crystal's electronic permittivity, and is half way between at 0.4 Å.", "At each structure's end our DFT code searched for a lower electronic state, with the net spin free. The atoms were held in that search, so it can miss a state that is lower only once they have moved. For the states that count it found none more than 0.03 eV lower.", "With r²SCAN+rVV10, VASP also relaxed the states that are stable or nearly so in a larger supercell, of 128 atoms whose images lie 16.6 Å apart, and corrected them likewise. That changed their energies by −0.01 eV at +1. In that cell they and the perfect crystal were last relaxed with four k-points in place of one, which by itself changed their energies by up to 0.01 eV. DD-RSH-CAM wasn't run in that cell, and its energies at those charges are given the same changes. Any other charge takes the change of the nearest one that was repeated.", "As the Fermi level rises through the gap, the defect's charge goes from +1 to 0. (+1/0) is shallow: no deeper state of its electron was found, and a hydrogen-like model with a calculated band mass of 0.097 free-electron masses binds it by under 0.01 eV. No negative state was found to be stable in the gap.", "Counting from the valence-band top, the study from r²SCAN+rVV10's energies, in HSE06's gap of 1.4 eV, has (+1/0) shallow, under 0.01 eV from the conduction-band bottom by a hydrogen-like model.", "At a charge of +1, it has 4 P at 2.59 to 2.62 Å and 6 In at 2.98 to 3.09 Å.", "The defect's own relaxation in DD-RSH-CAM gained 0.01 eV at +1, 0.01 eV at 0 and 0.21 eV at −1.", "Where Ag has a partly filled d or f shell, its levels are less sure, since its starting structures and spins come from semilocal functionals, and a hybrid too can misplace such a shell.", "A shallow level's depth isn't the hybrid's own, since the model takes the mass and permittivity that the study in r²SCAN used."]}, "run_times": ["HSE06 single point, with a search for lower states, in our DFT code (54 atoms): 14 s on one H200.", "HSE06 relaxation, with a search for lower states, in our DFT code, 5 runs (54 to 55 atoms): 10 to 31 s each on one H200.", "HSE06 band edges of the host in our DFT code (2 atoms): 4 s on 16 vCPUs (AMD EPYC).", "DD-RSH-CAM single point, with a search for lower states, in our DFT code (54 atoms): 26 s on one H200.", "DD-RSH-CAM relaxation, with a search for lower states, in our DFT code, 4 runs (54 to 55 atoms): 10 to 43 s each on one H200.", "DD-RSH-CAM band edges of the host in our DFT code (2 atoms): 5 s on 16 vCPUs (AMD EPYC).", "HSE06 single point of a reference in our DFT code (1 atoms): 9 s on 8 vCPUs (AMD EPYC).", "r²SCAN+rVV10 single point, with a search for lower states, in our DFT code, 2 runs (54 to 55 atoms): 35 to 117 s each on 8 vCPUs (AMD EPYC, Intel Xeon).", "r²SCAN+rVV10 single point of a reference in our DFT code (1 atoms): 4 s on 8 vCPUs (AMD EPYC)."]}